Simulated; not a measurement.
{"material": "Al₀.₃₇₅Ga₀.₆₂₅N/Al₀.₅Ga₀.₅N on AlN(0001)", "family": "junctions of wurtzite nitrides and oxides", "design": {"substrate": "AlN", "face": "0001", "first": "Al0.375Ga0.625N", "second": "Al0.5Ga0.5N"}, "junction": "Al₀.₃₇₅Ga₀.₆₂₅N/Al₀.₅Ga₀.₅N on AlN(0001)", "substrate": "AlN", "face": "0001", "method": "VASP. Each layer is strained to the substrate's lattice and relaxed in r²SCAN+rVV10. Its band edges are HSE06's, plus the shift that spin–orbit coupling gives the valence edge in r²SCAN. A superlattice of the two, relaxed in r²SCAN, lines them up. An alloy's conduction edge is the centre of its lowest unfolded valley.", "check_against_measurements": {"summary": "Against ten measured wurtzite junctions, all with GaN or ZnO as one side, changes in the barrier for holes were worse than predicting none. That comes from ScAlN on GaN, which missed a second-hand value (Jin et al., 2020, as quoted by Lonergan et al., 2026) by 0.79 eV. Our DFT code gives the same barrier within 0.01, and the cause is unchecked. Scandium was left out of these rules after that was seen. The other nine missed by 0.07 on average, where their measured barriers average only 0.11 and none is over 0.25, so they miss the bar too. Of four barriers for electrons, two came out at about half the measured value, and one at over twice it. Larger barriers are unchecked, and the gaps weren't scored.", "properties": {"barrier for electrons": {"bar": "missed, with only four measured junctions against the six needed, which were 0.18 eV off on barriers that average 0.33", "least_change_taken_as_resolved": "0.35 eV"}, "barrier for holes": {"bar": "missed, with an error in a change of 0.25 eV, or 0.09 without one junction with scandium, where predicting no change has 0.17 and the bar is half of that", "least_change_taken_as_resolved": "0.35 eV"}}, "failed": {"barrier for holes, counting one junction with scandium, which was then left out of the family": "an error in a change of 0.25 eV, against a bar of 0.09 and 0.17 for predicting no change"}}, "limits": "The atoms are at rest and the interfaces abrupt. Each layer is taken as coherent and uniform, whether or not it could be grown so. This method's gaps are mostly too small, by up to about 0.3 eV in cubic III–V compounds, 0.5 in cubic II–VI ones and 0.9 in ZnO, so it can close a narrow gap that is really open. On this polar face the layers' polarisation gives them fields. The barriers are the steps at the interfaces, without those. An alloy's small cell can split its top valence bands without any strain, which lifts its valence edge. The small cell also mixes the valleys, so the conduction edge can lie 0.3 eV above the cell's lowest level, and is then uncertain by about 0.1. The line-up is the mean over two cuts of the alloy's cell, of which the first is shown.", "definition": "A barrier is the step in energy that a carrier meets in passing from the first layer into the second, as the mean of the superlattice's two interfaces. For electrons it is the second layer's conduction edge less the first's, and for holes the first layer's valence edge less the second's.", "barriers_eV": {"HSE06": {"electrons": 0.194, "holes": 0.041}, "HSE06 with spin–orbit coupling": {"electrons": 0.194, "holes": 0.041}}, "alignment_as_calculated": "of type I, with both carriers in the first layer, though its smaller barrier is near enough to zero for the method's error to change the type", "fields_along_0001_in_the_superlattices_layers_MV_per_cm": [-1.1, 1.2], "first_layer": {"material": "Al0.375Ga0.625N", "cell": "one special quasirandom structure of 32 atoms", "unstrained_a_by_Vegards_law_A": 3.152, "mean_strain_in_plane_percent": -1.59, "strain_along_growth_axis_percent": 0.94, "mean_tensile_stress_in_plane_GPa": -7.6, "mean_bond_lengths_A": {"Al–N": 1.88, "Ga–N": 1.929}, "band_gap_eV": {"HSE06": 4.134, "HSE06 with spin–orbit coupling": 4.133}, "HSE06_valleys_above_conduction_edge_eV": {"Γ": [0.0], "U": [1.5, 1.5, 1.51], "K": [1.95], "M": [2.58, 2.58, 2.59]}, "r2SCAN_splitting_of_top_two_valence_bands_by_strain_and_the_cells_low_symmetry_eV": 0.017, "structure_before_relaxing": {"cell_A": [[6.204, 0.0, 0.0], [-3.102, 5.373, 0.0], [0.0, 0.0, 10.302]], "symbols": ["Al", "N", "Ga", "N", "Ga", "N", "Al", "N", "Ga", "N", "Al", "N", "Ga", "N", "Ga", "N", "Ga", "N", "Ga", "N", "Ga", "N", "Al", "N", "Ga", "N", "Ga", "N", "Al", "N", "Al", "N"], "positions_A": [[-0.0, 1.791, 1.288], [-0.0, 1.791, 3.219], [1.551, 0.895, 3.863], [1.551, 0.895, 0.644], [-0.0, 1.791, 6.439], [-0.0, 1.791, 8.371], [1.551, 0.895, 9.015], [1.551, 0.895, 5.795], [-1.551, 4.477, 1.288], [-1.551, 4.477, 3.219], [-0.0, 3.582, 3.863], [-0.0, 3.582, 0.644], [-1.551, 4.477, 6.439], [-1.551, 4.477, 8.371], [-0.0, 3.582, 9.015], [-0.0, 3.582, 5.795], [3.102, 1.791, 1.288], [3.102, 1.791, 3.219], [4.653, 0.895, 3.863], [4.653, 0.895, 0.644], [3.102, 1.791, 6.439], [3.102, 1.791, 8.371], [4.653, 0.895, 9.015], [4.653, 0.895, 5.795], [1.551, 4.477, 1.288], [1.551, 4.477, 3.219], [3.102, 3.582, 3.863], [3.102, 3.582, 0.644], [1.551, 4.477, 6.439], [1.551, 4.477, 8.371], [3.102, 3.582, 9.015], [3.102, 3.582, 5.795]]}, "structure_after_relaxing": {"cell_A": [[6.204, 0.0, 0.0], [-3.102, 5.373, 0.0], [0.0, 0.0, 10.3]], "symbols": ["Al", "N", "Ga", "N", "Ga", "N", "Al", "N", "Ga", "N", "Al", "N", "Ga", "N", "Ga", "N", "Ga", "N", "Ga", "N", "Ga", "N", "Al", "N", "Ga", "N", "Ga", "N", "Al", "N", "Al", "N"], "positions_A": [[-0.002, 1.787, 1.276], [-0.003, 1.83, 3.174], [1.545, 0.9, 3.856], [1.513, 0.913, 0.612], [-0.001, 1.796, 6.455], [0.001, 1.753, 8.398], [1.548, 0.896, 9.023], [1.553, 0.899, 5.792], [-1.556, 4.478, 1.284], [-1.52, 4.456, 3.233], [0.002, 3.575, 3.859], [0.002, 3.544, 0.656], [-1.544, 4.475, 6.453], [-1.58, 4.498, 8.402], [0.006, 3.583, 9.019], [0.035, 3.598, 5.761], [3.104, 1.792, 1.258], [3.105, 1.794, 3.199], [4.658, 0.897, 3.867], [4.69, 0.911, 0.602], [3.104, 1.788, 6.479], [3.101, 1.787, 8.437], [4.657, 0.889, 9.01], [4.652, 0.859, 5.815], [1.554, 4.48, 1.285], [1.519, 4.459, 3.228], [3.099, 3.582, 3.881], [3.099, 3.588, 0.578], [1.545, 4.476, 6.447], [1.58, 4.498, 8.344], [3.096, 3.587, 8.996], [3.069, 3.597, 5.827]]}}, "second_layer": {"material": "Al0.5Ga0.5N", "cell": "one special quasirandom structure of 32 atoms", "unstrained_a_by_Vegards_law_A": 3.142, "mean_strain_in_plane_percent": -1.27, "strain_along_growth_axis_percent": 0.79, "mean_tensile_stress_in_plane_GPa": -6.0, "mean_bond_lengths_A": {"Al–N": 1.881, "Ga–N": 1.932}, "band_gap_eV": {"HSE06": 4.369, "HSE06 with spin–orbit coupling": 4.367}, "HSE06_valleys_above_conduction_edge_eV": {"Γ": [0.0], "U": [1.34, 1.36, 1.35], "K": [1.73], "M": [2.31, 2.36, 2.34]}, "r2SCAN_splitting_of_top_two_valence_bands_by_strain_and_the_cells_low_symmetry_eV": 0.024, "structure_before_relaxing": {"cell_A": [[6.204, 0.0, 0.0], [-3.102, 5.373, 0.0], [0.0, 0.0, 10.23]], "symbols": ["Al", "N", "Al", "N", "Ga", "N", "Ga", "N", "Al", "N", "Al", "N", "Ga", "N", "Ga", "N", "Al", "N", "Ga", "N", "Al", "N", "Ga", "N", "Ga", "N", "Al", "N", "Ga", "N", "Al", "N"], "positions_A": [[-0.0, 1.791, 1.279], [-0.0, 1.791, 3.197], [1.551, 0.895, 3.836], [1.551, 0.895, 0.639], [-0.0, 1.791, 6.394], [-0.0, 1.791, 8.312], [1.551, 0.895, 8.952], [1.551, 0.895, 5.755], [-1.551, 4.477, 1.279], [-1.551, 4.477, 3.197], [-0.0, 3.582, 3.836], [-0.0, 3.582, 0.639], [-1.551, 4.477, 6.394], [-1.551, 4.477, 8.312], [-0.0, 3.582, 8.952], [-0.0, 3.582, 5.755], [3.102, 1.791, 1.279], [3.102, 1.791, 3.197], [4.653, 0.895, 3.836], [4.653, 0.895, 0.639], [3.102, 1.791, 6.394], [3.102, 1.791, 8.312], [4.653, 0.895, 8.952], [4.653, 0.895, 5.755], [1.551, 4.477, 1.279], [1.551, 4.477, 3.197], [3.102, 3.582, 3.836], [3.102, 3.582, 0.639], [1.551, 4.477, 6.394], [1.551, 4.477, 8.312], [3.102, 3.582, 8.952], [3.102, 3.582, 5.755]]}, "structure_after_relaxing": {"cell_A": [[6.204, 0.0, 0.0], [-3.102, 5.373, 0.0], [0.0, 0.0, 10.232]], "symbols": ["Al", "N", "Al", "N", "Ga", "N", "Ga", "N", "Al", "N", "Al", "N", "Ga", "N", "Ga", "N", "Al", "N", "Ga", "N", "Al", "N", "Ga", "N", "Ga", "N", "Al", "N", "Ga", "N", "Al", "N"], "positions_A": [[0.003, 1.789, 1.298], [0.032, 1.808, 3.186], [1.555, 0.896, 3.806], [1.553, 0.894, 0.707], [0.01, 1.792, 6.377], [0.005, 1.792, 8.314], [1.558, 0.897, 8.981], [1.589, 0.913, 5.702], [-1.559, 4.475, 1.295], [-1.557, 4.477, 3.196], [-0.007, 3.581, 3.807], [-0.036, 3.563, 0.695], [-1.553, 4.479, 6.377], [-1.585, 4.462, 8.326], [-0.005, 3.584, 8.981], [-0.002, 3.583, 5.691], [3.099, 1.798, 1.286], [3.068, 1.815, 3.171], [4.648, 0.903, 3.831], [4.652, 0.936, 0.687], [3.093, 1.796, 6.38], [3.095, 1.831, 8.276], [4.644, 0.903, 8.963], [4.618, 0.915, 5.775], [1.561, 4.472, 1.291], [1.556, 4.44, 3.235], [3.109, 3.576, 3.823], [3.141, 3.559, 0.623], [1.554, 4.467, 6.387], [1.583, 4.456, 8.342], [3.106, 3.574, 8.96], [3.105, 3.54, 5.709]]}}, "superlattice_before_relaxing": {"cell_A": [[6.204, 0.0, 0.0], [-3.102, 5.373, 0.0], [0.0, 0.0, 30.798]], "symbols": ["Al", "N", "Ga", "N", "Ga", "N", "Al", "N", "Ga", "N", "Al", "N", "Ga", "N", "Ga", "N", "Ga", "N", "Ga", "N", "Ga", "N", "Al", "N", "Ga", "N", "Ga", "N", "Al", "N", "Al", "N", "Al", "N", "Ga", "N", "Ga", "N", "Al", "N", "Ga", "N", "Ga", "N", "Ga", "N", "Ga", "N", "Al", "N", "Al", "N", "Ga", "N", "Ga", "N", "Al", "N", "Al", "N", "Ga", "N", "Ga", "N", "Al", "N", "Ga", "N", "Al", "N", "Ga", "N", "Ga", "N", "Al", "N", "Ga", "N", "Al", "N", "Al", "N", "Al", "N", "Al", "N", "Al", "N", "Al", "N", "Ga", "N", "Ga", "N", "Al", "N"], "positions_A": [[-0.002, 1.787, 1.276], [-0.003, 1.83, 3.174], [1.545, 0.9, 3.856], [1.513, 0.913, 0.612], [-0.001, 1.796, 6.455], [0.001, 1.753, 8.398], [1.548, 0.896, 9.023], [1.553, 0.899, 5.792], [-1.556, 4.478, 1.284], [-1.52, 4.456, 3.233], [0.002, 3.575, 3.859], [0.002, 3.544, 0.656], [-1.544, 4.475, 6.453], [-1.58, 4.498, 8.402], [0.006, 3.583, 9.019], [0.035, 3.598, 5.761], [3.104, 1.792, 1.258], [3.105, 1.794, 3.199], [4.658, 0.897, 3.867], [4.69, 0.911, 0.602], [3.104, 1.788, 6.479], [3.101, 1.787, 8.437], [4.657, 0.889, 9.01], [4.652, 0.859, 5.815], [1.554, 4.48, 1.285], [1.519, 4.459, 3.228], [3.099, 3.582, 3.881], [3.099, 3.588, 0.578], [1.545, 4.476, 6.447], [1.58, 4.498, 8.344], [3.096, 3.587, 8.996], [3.069, 3.597, 5.827], [-0.002, 1.787, 11.576], [-0.003, 1.83, 13.474], [1.545, 0.9, 14.156], [1.513, 0.913, 10.913], [-1.556, 4.478, 11.584], [-1.52, 4.456, 13.534], [0.002, 3.575, 14.159], [0.002, 3.544, 10.956], [3.104, 1.792, 11.558], [3.105, 1.794, 13.499], [4.658, 0.897, 14.168], [4.69, 0.911, 10.902], [1.554, 4.48, 11.586], [1.519, 4.459, 13.528], [3.099, 3.582, 14.182], [3.099, 3.588, 10.879], [0.003, 1.789, 16.748], [0.032, 1.808, 18.636], [1.555, 0.896, 19.257], [1.553, 0.894, 16.158], [0.01, 1.792, 21.827], [0.005, 1.792, 23.765], [1.558, 0.897, 24.431], [1.589, 0.913, 21.152], [-1.559, 4.475, 16.746], [-1.557, 4.477, 18.647], [-0.007, 3.581, 19.258], [-0.036, 3.563, 16.145], [-1.553, 4.479, 21.828], [-1.585, 4.462, 23.777], [-0.005, 3.584, 24.432], [-0.002, 3.583, 21.141], [3.099, 1.798, 16.737], [3.068, 1.815, 18.621], [4.648, 0.903, 19.282], [4.652, 0.936, 16.137], [3.093, 1.796, 21.831], [3.095, 1.831, 23.727], [4.644, 0.903, 24.414], [4.618, 0.915, 21.225], [1.561, 4.472, 16.742], [1.556, 4.44, 18.685], [3.109, 3.576, 19.273], [3.141, 3.559, 16.073], [1.554, 4.467, 21.837], [1.583, 4.456, 23.793], [3.106, 3.574, 24.41], [3.105, 3.54, 21.16], [0.003, 1.789, 26.98], [0.032, 1.808, 28.868], [1.555, 0.896, 29.489], [1.553, 0.894, 26.389], [-1.559, 4.475, 26.977], [-1.557, 4.477, 28.879], [-0.007, 3.581, 29.49], [-0.036, 3.563, 26.377], [3.099, 1.798, 26.969], [3.068, 1.815, 28.853], [4.648, 0.903, 29.514], [4.652, 0.936, 26.369], [1.561, 4.472, 26.974], [1.556, 4.44, 28.917], [3.109, 3.576, 29.505], [3.141, 3.559, 26.305]]}, "superlattice_after_relaxing": {"cell_A": [[6.204, 0.0, 0.0], [-3.102, 5.373, 0.0], [0.0, 0.0, 30.798]], "symbols": ["Al", "N", "Ga", "N", "Ga", "N", "Al", "N", "Ga", "N", "Al", "N", "Ga", "N", "Ga", "N", "Ga", "N", "Ga", "N", "Ga", "N", "Al", "N", "Ga", "N", "Ga", "N", "Al", "N", "Al", "N", "Al", "N", "Ga", "N", "Ga", "N", "Al", "N", "Ga", "N", "Ga", "N", "Ga", "N", "Ga", "N", "Al", "N", "Al", "N", "Ga", "N", "Ga", "N", "Al", "N", "Al", "N", "Ga", "N", "Ga", "N", "Al", "N", "Ga", "N", "Al", "N", "Ga", "N", "Ga", "N", "Al", "N", "Ga", "N", "Al", "N", "Al", "N", "Al", "N", "Al", "N", "Al", "N", "Al", "N", "Ga", "N", "Ga", "N", "Al", "N"], "positions_A": [[0.006, 1.798, 1.271], [0.002, 1.835, 3.172], [1.544, 0.899, 3.857], [1.514, 0.912, 0.598], [-0.001, 1.796, 6.459], [0.001, 1.754, 8.404], [1.549, 0.897, 9.024], [1.552, 0.898, 5.797], [-1.548, 4.475, 1.273], [-1.517, 4.455, 3.229], [0.003, 3.577, 3.862], [-0.005, 3.54, 0.591], [-1.543, 4.475, 6.459], [-1.579, 4.498, 8.41], [0.008, 3.584, 9.027], [0.035, 3.599, 5.765], [3.094, 1.793, 1.272], [3.101, 1.795, 3.21], [4.661, 0.896, 3.858], [4.688, 0.915, 0.662], [3.105, 1.788, 6.475], [3.102, 1.788, 8.439], [4.657, 0.889, 9.013], [4.654, 0.858, 5.812], [1.545, 4.466, 1.273], [1.517, 4.455, 3.222], [3.1, 3.585, 3.882], [3.105, 3.582, 0.585], [1.546, 4.477, 6.448], [1.581, 4.499, 8.347], [3.095, 3.587, 9.0], [3.07, 3.599, 5.83], [-0.0, 1.786, 11.579], [0.001, 1.828, 13.478], [1.544, 0.899, 14.179], [1.513, 0.915, 10.914], [-1.556, 4.482, 11.587], [-1.519, 4.462, 13.536], [-0.005, 3.572, 14.164], [0.003, 3.546, 10.966], [3.102, 1.792, 11.562], [3.101, 1.79, 13.506], [4.66, 0.904, 14.178], [4.691, 0.91, 10.909], [1.555, 4.482, 11.6], [1.519, 4.46, 13.552], [3.107, 3.581, 14.186], [3.098, 3.589, 10.886], [0.003, 1.797, 16.733], [0.034, 1.812, 18.625], [1.555, 0.895, 19.25], [1.548, 0.895, 16.143], [0.01, 1.791, 21.824], [0.004, 1.791, 23.762], [1.559, 0.897, 24.428], [1.588, 0.913, 21.146], [-1.546, 4.475, 16.734], [-1.549, 4.476, 18.637], [-0.007, 3.58, 19.26], [-0.039, 3.557, 16.064], [-1.555, 4.478, 21.821], [-1.587, 4.461, 23.772], [-0.006, 3.584, 24.427], [-0.001, 3.583, 21.14], [3.097, 1.79, 16.737], [3.068, 1.81, 18.618], [4.65, 0.903, 19.276], [4.654, 0.936, 16.131], [3.094, 1.797, 21.823], [3.095, 1.832, 23.722], [4.643, 0.903, 24.417], [4.618, 0.914, 21.22], [1.542, 4.47, 16.733], [1.55, 4.439, 18.677], [3.109, 3.576, 19.257], [3.137, 3.561, 16.13], [1.556, 4.467, 21.835], [1.584, 4.456, 23.791], [3.106, 3.574, 24.412], [3.105, 3.54, 21.147], [0.004, 1.791, 26.977], [0.035, 1.81, 28.86], [1.547, 0.895, 29.498], [1.554, 0.893, 26.388], [-1.557, 4.475, 26.98], [-1.553, 4.477, 28.882], [-0.008, 3.576, 29.502], [-0.036, 3.564, 26.373], [3.098, 1.797, 26.978], [3.067, 1.812, 28.868], [4.656, 0.904, 29.517], [4.65, 0.936, 26.373], [1.558, 4.472, 26.979], [1.552, 4.439, 28.922], [3.109, 3.58, 29.504], [3.14, 3.558, 26.31]]}, "run_times": ["r²SCAN+rVV10 relaxation of a strained layer in VASP, 2 runs (32 atoms): 785 to 836 s each on 16 vCPUs (AMD EPYC).", "r²SCAN and HSE06 levels of a strained layer in VASP, 2 runs (32 atoms): 1,440 to 1,508 s each on 16 vCPUs (AMD EPYC).", "r²SCAN levels of a strained layer, without and with spin–orbit coupling, in VASP, 2 runs (32 atoms): 513 to 1,133 s each on 16 vCPUs (AMD EPYC, Intel Xeon).", "r²SCAN relaxation of the superlattice in VASP, 2 runs (96 atoms): 1,532 to 5,101 s each on 60 vCPUs (AMD EPYC)."]}